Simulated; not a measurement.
{"formula": "Pd9Ag2Sn", "space_group": "P4/mmm", "property": "Mössbauer parameters", "of": {"nucleus": "119Sn"}, "method": {"name": "r²SCAN", "program": "dft", "known_error": "In our tests its isomer shifts missed 27 measured ones by 0.12 mm/s on average, and its splittings were typically a quarter off, and too large for tin(II)."}, "notes": ["The parameters are for atoms at rest. Velocities are for the γ ray of 23.87 keV. The splitting has the sign of eQVzz, for the excited level's tabulated quadrupole moment Q of −132 mb (Stone, IAEA, INDC(NDS)-0833, 2021).", "The isomer shift is against CaSnO₃ or SnO₂, from the density at the nucleus by a straight line that is fitted to the measured shifts of 27 sites. How well it ranks similar crystals hasn't been tested.", "Spin–orbit coupling is left out, which can move the gradients at and beside Sn. In our tests it moved some heavy elements' by next to nothing, and Bi's in Bi₂Se₃ by over half."], "structure": {"cell": {"a": 4.015, "c": 11.627}, "sites": [["Pd", "1a", 0, 0, 0], ["Pd", "2e", 0, 0.5, 0.5], ["Pd", "2g", 0, 0, 0.3338], ["Pd", "4i", 0, 0.5, 0.1658], ["Ag", "2h", 0.5, 0.5, 0.3341], ["Sn", "1c", 0.5, 0.5, 0]], "relaxed_in": "r²SCAN", "starting_structure": "a calculated one from the Alexandria database"}, "values": {"sites": {"Sn": {"isomer_shift_mm_per_s": 1.51, "quadrupole_splitting_mm_per_s": 0.28, "Vzz_1e21_V_per_m2": -3.35, "asymmetry": 0, "Vzz_axis": "along c"}}}, "ground_state": {"method": "r²SCAN", "program": "dft", "energy_above_hull_meV_per_atom": 25, "magnetic_order": "none"}, "notes_on_the_results": {"notes": ["By Löwdin's projections, Sn's valence shell holds 1.35 s and 2.52 p electrons, of which the p orbital along the axis of Vzz holds 0.88 electrons, and the two across it 0.82 each on average. These counts move charge from anions to cations, so they compare only between sites with like neighbours, and to about 0.03 electron. In our tests an imbalance of under 0.2 electron followed the gradient poorly. In a few test crystals an s electron was worth about +3.6 mm/s of shift, and a p electron −0.4."]}, "run_times": {"this_property": ["r²SCAN single point with electric field gradients (12 atoms, 968 k-points): 21 s on 16 vCPUs (Intel Xeon).", "r²SCAN single point with electric field gradients (12 atoms, 432 k-points): 38 s on 4 vCPUs (Intel Xeon).", "r²SCAN single point (12 atoms, 432 k-points): 58 s on 4 vCPUs (Intel Xeon).", "Together these used 12 vCPU-minutes."]}}